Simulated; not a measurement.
{"formula": "Ba2SrGaO", "space_group": "P4/mmm", "property": "electric field gradients and quadrupole couplings", "method": {"name": "r²SCAN+rVV10", "program": "dft", "known_error": "In our tests on 74 crystals, none a known magnet or with a U, 83 quadrupole couplings lay typically 10% from the measured ones, but small ones can be far off, and in four salts with nearly degenerate d orbitals Fe's Mössbauer splittings were mostly 1.6 to 3 times too large."}, "notes": ["The gradients are for atoms at rest. Vzz is the tensor's principal value of largest size. A coupling is the size of eQVzz/h, for the isotope's tabulated quadrupole moment Q (Stone, IAEA, INDC(NDS)-0833, 2021).", "The gradients are those of the magnetic state, whose order, uneven filling of the orbitals or slight distortion can give a site a gradient or an asymmetry that the structure's symmetry forbids. Where it makes a site's atoms differ, the largest is given. An NQR line leaves out the hyperfine field of that order, which would split it.", "The remaining notes are on the crystal's structure and ground state.", "r²SCAN+rVV10 can give a metal moments that are too large, or that the real one lacks, and can choose the wrong order."], "caution": "Some of these results are doubtful; see the notes after them.", "structure": {"cell": {"a": 5.475, "c": 4.986}, "sites": [["Ba", "2e", 0, 0.5, 0.5], ["Sr", "1a", 0, 0, 0], ["Ga", "1c", 0.5, 0.5, 0], ["O", "1b", 0, 0, 0.5]], "relaxed_in": "r²SCAN+rVV10", "starting_structure": "a calculated one from the Alexandria database"}, "values": {"sites": {"Ba": {"Vzz_1e21_V_per_m2": -11.0, "asymmetry": 0.27, "isotope": "137Ba", "quadrupole_coupling_size_MHz": 62.6, "highest_NQR_line_MHz": 31.7}, "Sr": {"Vzz_1e21_V_per_m2": -14.2, "asymmetry": 0.0, "isotope": "87Sr", "quadrupole_coupling_size_MHz": 105, "highest_NQR_line_MHz": 17.5}, "Ga": {"Vzz_1e21_V_per_m2": 7.51, "asymmetry": 0.0, "Vzz_axis": "along c", "isotope": "69Ga", "quadrupole_coupling_size_MHz": 31.1, "highest_NQR_line_MHz": 15.5}, "O": {"Vzz_1e21_V_per_m2": -0.43, "asymmetry": 0.0, "isotope": "17O", "quadrupole_coupling_size_MHz": 0.265, "highest_NQR_line_MHz": 0.08}}}, "ground_state": {"method": "r²SCAN+rVV10", "program": "dft", "energy_above_hull_meV_per_atom": 70, "magnetic_order": "antiferromagnetic"}, "notes_on_the_results": {"notes": ["By Löwdin's projections, Ga's p orbital along the axis of Vzz holds 0.61 electrons, and the two across it 0.86 each on average. These counts move charge from anions to cations, so they compare only between sites with like neighbours, and to about 0.03 electron. In our tests such counts followed large changes of a gradient, but not always those of about 10%.", "At Ba, Sr and O, a coarser mesh of k-points may change the gradient by up to a quarter, or by 0.04 × 10²¹ V/m² where it is small."]}, "run_times": {"this_property": ["r²SCAN+rVV10 single point with electric field gradients, 2 runs (10 atoms, spin-polarised): 26 s (648 k-points) and 46 s (1,440 k-points) on 16 vCPUs (AMD EPYC).", "r²SCAN+rVV10 single point, 2 runs (10 atoms, 294 k-points, spin-polarised): 21 to 30 s each on 16 vCPUs (AMD EPYC).", "Together these used 33 vCPU-minutes."]}}